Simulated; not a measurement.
{"formula": "Ag6GaSb", "space_group": "P4/mmm", "property": "Mössbauer parameters", "of": {"nucleus": "121Sb"}, "method": {"name": "r²SCAN", "program": "dft", "known_error": "In our tests its isomer shifts missed 16 measured ones by 0.5 mm/s on average, and its quadrupole couplings missed 83 measured ones of various elements, three of them Sb's, by 10% in the median."}, "notes": ["The parameters are for atoms at rest. Velocities are for the γ ray of 37.13 keV. The coupling is eQVzz, for the ground level's tabulated quadrupole moment Q of −543 mb (Stone, IAEA, INDC(NDS)-0833, 2021).", "The isomer shift is against InSb, from the density at the nucleus by a straight line that is fitted to the measured shifts of 16 sites. In our tests that line put InSb itself at +0.47 mm/s, and not at zero. How well it ranks similar crystals hasn't been tested.", "Spin–orbit coupling is left out, which can move the gradients at and beside Sb. In our tests it moved some heavy elements' by next to nothing, and Bi's in Bi₂Se₃ by over half."], "caution": "Some of these results are doubtful; see the notes after them.", "structure": {"cell": {"a": 4.157, "c": 8.402}, "sites": [["Ag", "1a", 0, 0, 0], ["Ag", "1b", 0, 0, 0.5], ["Ag", "4i", 0, 0.5, 0.2364], ["Ga", "1c", 0.5, 0.5, 0], ["Sb", "1d", 0.5, 0.5, 0.5]], "relaxed_in": "r²SCAN", "starting_structure": "a calculated one from the Alexandria database"}, "values": {"sites": {"Sb": {"isomer_shift_mm_per_s": -1.29, "quadrupole_coupling_mm_per_s": -1.51, "Vzz_1e21_V_per_m2": 3.45, "asymmetry": 0, "Vzz_axis": "along c"}}}, "ground_state": {"method": "r²SCAN", "program": "dft", "energy_above_hull_meV_per_atom": 98, "magnetic_order": "none"}, "notes_on_the_results": {"notes": ["At Sb, a coarser mesh of k-points changes the quadrupole coupling by 0.10 mm/s.", "By Löwdin's projections, Sb's valence shell holds 1.81 s and 3.91 p electrons, of which the p orbital along the axis of Vzz holds 1.28 electrons, and the two across it 1.32 each on average. These counts move charge from anions to cations, so they compare only between sites with like neighbours, and to about 0.03 electron. In our tests an imbalance of under 0.2 electron followed the gradient poorly. In a few test crystals an s electron was worth about −19 mm/s of shift, and a p electron +1."]}, "run_times": {"this_property": ["r²SCAN single point with electric field gradients (8 atoms, 2,700 k-points): 15 s on 16 vCPUs (AMD EPYC).", "r²SCAN single point with electric field gradients (8 atoms, 1,210 k-points): 21 s on 4 vCPUs (AMD EPYC).", "r²SCAN single point (8 atoms, 576 k-points): 20 s on 4 vCPUs (AMD EPYC).", "Together these used 6.7 vCPU-minutes."]}}